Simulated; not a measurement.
{"formula": "NiIr3", "space_group": "Cmmm", "property": "magnetocrystalline anisotropy and orbital moments", "method": {"name": "r²SCAN with spin–orbit coupling, in the projected form, by second variation, summed by tetrahedra, without the spins' canting", "program": "dft", "known_error": "On 20 ferromagnetic metals in our tests, given their measured structures and orders, it had the measured easy direction for 16 and the anisotropy constant within a factor of two for 10, but another order can reverse its sign. r²SCAN has no unique form for spins that can tilt. On 60 random magnets with small cells, in the DFT code but with smearing, older PAW data and coarser k-meshes, the spin–orbit part in its multicollinear form, which we trust less, differed from the projected form's by a median of 21%, and had the other sign for 6."}, "notes": ["The anisotropy field is 2K/M, the magnetic hardness is √(K/μ₀M²), and the bound on the energy product is for a coercivity as large as that field.", "With so heavy an element, second variation can be a third off a self-consistent result.", "The anisotropy is for 0 K, and includes the dipolar energy. We haven't tested the orbital moments against measurements.", "An element's sites are numbered as they come in the structure.", "The remaining notes are on the crystal's structure and ground state.", "r²SCAN can give a metal moments that are too large, or that the real one lacks, and can choose the wrong order."], "structure": {"cell": {"a": 5.33, "b": 7.597, "c": 2.683}, "sites": [["Ni", "2a", 0, 0, 0], ["Ir", "2b", 0.5, 0, 0], ["Ir", "4f", 0.25, 0.25, 0.5]], "relaxed_in": "r²SCAN", "starting_structure": "a calculated one from the Alexandria database"}, "values": {"anisotropy_constant_MJ_per_m3": 5.07, "anisotropy_energy_meV_per_magnetic_atom": 1.7, "easy_axis": "b", "hard_axis": "a", "direction_is_clear_of_the_k_point_error": true, "anisotropy_field_T": 28, "magnetic_hardness_parameter": 5.56, "bound_on_the_energy_product_kJ_per_m3": 41, "spin_magnetisation_T": 0.45, "orbital_moments_μB": {"spins along b": {"Ni": 0.035, "Ir1": 0.033, "Ir2": 0.078}, "spins along c": {"Ni": 0.017, "Ir1": 0.063, "Ir2": 0.079}}}, "ground_state": {"method": "r²SCAN", "program": "dft", "energy_above_hull_meV_per_atom": 51, "magnetic_order": "ferromagnetic"}, "notes_on_the_results": {"notes": ["Spin–orbit coupling is added to the collinear state by second variation. In r²SCAN the spin moments within atomic spheres are Ni 1.08, Ir1 0.21, Ir2 0.44 μB. The magnetic atoms are taken to be those of Ni.", "The easiest direction is b. Spins along c cost 1.72 meV per magnetic atom more, and along a, the hardest, 6.47. The barrier between the first two is K = 5.07 MJ/m³, to within about 0.73 from the k-points and how they are summed.", "In meV per magnetic atom, the energy along c less that along b is made of +1.61 from spin–orbit coupling in second variation with smearing, +0.11 from removing the smearing and +0.00 from the dipolar fields between the atoms (without a sample's shape). Half the change in each element's spin–orbit energy is Ni +0.19, Ir +1.31. That splits what two elements cause together equally between them, and would add up to the first part if second order were exact.", "Orbital moments are means over a site's atoms, projected on orthogonalised (Löwdin) atomic orbitals, in second variation, and positive where parallel to the atom's spin.", "The dipolar part is summed over the spin density of the run without spin–orbit coupling. It leaves out each atom's field on itself, taking an atom to be all the points that lie nearest to it.", "In its projected form, r²SCAN sees the spin density only along the direction that is being tested, so a tilt of the spins away from that direction has no exchange field. Symmetry lets the spins cant when they lie along some of these directions. The projected form leaves out the energy of that canting, which can exceed the whole anisotropy, and reverse its sign.", "The finest k-mesh has 18,522 points. The directions' energies are summed on it by tetrahedra, which have no smearing but converge more slowly with the k-mesh. The density, the spin and orbital moments and the elements' shares have a Gaussian smearing of 0.1 eV. The PAW data and the cutoff, of 627 eV, are the defaults of the DFT code.", "The remaining notes are on the crystal's structure and ground state.", "Another structure of this formula, one from the Materials Project in space group I4/mmm, lies 32 meV per atom below the crystal."]}, "run_times": {"this_property": ["r²SCAN single point (4 atoms, 686 k-points, spin-polarised): 28 s on 4 vCPUs (Intel Xeon).", "NumPy and SciPy, dipolar sum over the spin density: 3 s on 4 vCPUs (Intel Xeon).", "r²SCAN single point with force-theorem magnetic anisotropy, continued from the converged state, 2 runs (4 atoms, 686 k-points, spin-polarised): 4.3 min (5,488-point k-mesh for the non-self-consistent bands) and 9.1 min (18,522-point k-mesh for the non-self-consistent bands) on 4 vCPUs (Intel Xeon).", "Together these used 56 vCPU-minutes."]}}